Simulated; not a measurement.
{"material": "Pd2Tl", "space_group": "Pnma (62)", "method": "Plane-wave PAW DFT in our DFT code, on a perfect, fully ordered crystal, which may really be disordered, or stable only at another pressure or temperature. The main method, r²SCAN, relaxed it at 0 K within its space group, and searched its primitive cell for a lower electronic or magnetic state. Its Fermi surface is in r²SCAN, PBEsol, LAK (the meta-GGA of Lebeda, Aschebrock and Kümmel), HSE06 and r²SCAN with spin–orbit coupling, all from that structure and any moments, with no further search. Spin–orbit coupling is left out unless it's named. The interpolated bands were cut into sheets at a row of energies, for a thermal mean at 295 K, and Chambers's formula was summed over the electrons' semiclassical orbits on them, without magnetic breakdown. Except in any section on phonons, the scattering isn't calculated. Every state is assumed to have either the same mean free path λ or the same relaxation time, whose size then cancels from the weak-field Hall coefficient. In r²SCAN with spin–orbit coupling the sheets are the program's coarser ones, since the run with the usual ones failed. The Hall tensors for assumed scattering in r²SCAN with spin–orbit coupling, at 295 K, and any bands' parts of them, come instead from further runs, in which our own code summed the weak-field limit of Chambers's formula over the sheets' triangles, with no orbits. Those sheets were cut at the usual accuracy, though in r²SCAN with spin–orbit coupling without the program's optional refinement.", "definitions": "The Hall tensor R is that of E = (R B) × J, and is negative for electrons. Its mean is a third of its trace. The Hall density is 1/|eR|, from that mean, and counts the carriers only for a single round pocket. ρλ is the resistivity times an equal path, and its mean is that of the mean conductivity. The Hall mobility is the size of the mean R over the mean resistivity, so in an anisotropic metal it mixes directions. It's left out where the anisotropy is extreme, or puts it above the mobility for every choice of axes. The ballistic conductance is per area of the named plane. x lies along a, y in the plane of a and b, and z at right angles to both.", "tests": "Our tests, as shares of a Hall tensor's largest component (or of 0.5e-10 m³/C, if that is more), for assumed scattering: in the main method, finer meshes and sheets moved about 4,000 metals' tensors at 0 K by a median 0.3%, about one in 100 by over 10%, and the worst by 56%. Our own sum over the triangles stands in for the orbits where the usual sheets failed, where ρλ differs over tenfold between directions, or where the tensors at 0 and 295 K lie very far apart. In PBEsol, VASP with BoltzTraP2 repeated 131 cells of up to 8 atoms within a median 2.5% for equal paths and 5% for equal times, though a tenth were over about 20% off, and the worst 73%. The finer settings moved the mean transverse magnetoresistance at 100 T nm by a median 0.3% of itself and up to 20%, where it's over 0.001%. HSE06's k-mesh is twice as coarse as the others', and neither it nor the phonons' meshes were tested.", "lab_check": "Our Hall coefficients missed their lab check, which was fixed beforehand for equal paths. In 15 nonmagnetic compounds at room temperature, two of them silicides and none an aluminide, the main method's differed from the measured ones by a median 59%, with one sign wrong, and 5 of 14 elements' signs were wrong too. For equal times the compounds' differed by 57%, with no sign wrong. With the phonons' own scattering they differed by 39%, with no sign wrong, in the 14 that gave a value. Most of the measurements are of films or were read off figures, and three doubtful ones were left out. Other studies of three of our worst misses, which we looked for only afterwards, differ from those used by up to tenfold and lie nearer to ours, so these figures may overstate our errors up to twofold.", "series": ["The Pd–Tl system: Hall coefficients", "Crystals in Pnma with 4+4 Pd and 4 X in the primitive cell: Hall coefficients"], "doubts": ["Some of these results are doubtful; see the notes after them."], "with_the_phonons'_scattering": "Its phonons weren't calculated, so its stability is unchecked too.", "Hall_coefficient_at_295_K_for_assumed_scattering_1e-10_m3_C": {"r²SCAN": {"equal_mean_free_paths": {"field along a": 1.17, "field along b": -2.98, "field along c": 4.56, "mean": 0.916}, "equal_relaxation_times": {"field along a": 0.023, "field along b": -1.96, "field along c": 3.06, "mean": 0.376}}, "PBEsol": {"equal_mean_free_paths": {"field along a": 0.929, "field along b": -2.93, "field along c": 3.88, "mean": 0.627}, "equal_relaxation_times": {"field along a": 0.16, "field along b": -1.87, "field along c": 3.27, "mean": 0.518}}, "LAK": {"equal_mean_free_paths": {"field along a": 1.24, "field along b": -3.06, "field along c": 4.42, "mean": 0.869}, "equal_relaxation_times": {"field along a": -0.221, "field along b": -2.22, "field along c": 2.46, "mean": 0.005}}, "HSE06": {"equal_mean_free_paths": {"field along a": 1.42, "field along b": -2.93, "field along c": 4.67, "mean": 1.05}, "equal_relaxation_times": {"field along a": 0.262, "field along b": -1.94, "field along c": 2.99, "mean": 0.437}}, "r²SCAN with spin–orbit coupling": {"equal_mean_free_paths": {"field along a": 1.33, "field along b": -0.794, "field along c": 4.9, "mean": 1.81}, "equal_relaxation_times": {"field along a": -0.063, "field along b": -0.912, "field along c": 3.98, "mean": 1.0}}}, "its_mean_for_equal_paths": {"sign": "All 5 methods with a value have it positive, though they share that assumption.", "range_across_methods_1e-10_m3_C": 1.18, "as_percent_of_their_mean_size": 110.0}, "from_that_mean": {"r²SCAN": {"sign": "as of holes", "Hall_density_1e22_per_cm3": 6.81, "Hall_density_per_atom": 1.18, "Hall_mobility_for_each_nm_of_path_cm2_V_s": 0.631}, "PBEsol": {"sign": "as of holes", "Hall_density_1e22_per_cm3": 9.95, "Hall_density_per_atom": 1.73, "Hall_mobility_for_each_nm_of_path_cm2_V_s": 0.434}, "LAK": {"sign": "as of holes", "Hall_density_1e22_per_cm3": 7.19, "Hall_density_per_atom": 1.25, "Hall_mobility_for_each_nm_of_path_cm2_V_s": 0.591}, "HSE06": {"sign": "as of holes", "Hall_density_1e22_per_cm3": 5.94, "Hall_density_per_atom": 1.03, "Hall_mobility_for_each_nm_of_path_cm2_V_s": 0.73}, "r²SCAN with spin–orbit coupling": {"sign": "as of holes", "Hall_density_1e22_per_cm3": 3.44, "Hall_density_per_atom": 0.598, "Hall_mobility_for_each_nm_of_path_cm2_V_s": 1.2}}, "by_band_in_r²SCAN_for_equal_paths": {"about": "The bands near the Fermi level, upwards in energy, but for those with next to no part. Two that a screw axis sticks together on a face of the zone count as one.", "bands": [{"percent_of_the_conductivity": 59.3, "part_of_the_mean_Hall_coefficient_1e-10_m3_C": 2.96}, {"percent_of_the_conductivity": 40.7, "part_of_the_mean_Hall_coefficient_1e-10_m3_C": -2.04}]}, "magnetoresistance": {"about": "The rise of the resistivity in a field, in % and to no finer than 0.001, for equal paths. It depends only on the field times the path. A mean is over fields and currents along x, y and z. These values have no lab check.", "transverse_mean": {"r²SCAN": {"100 T nm": 2.4, "1000 T nm": 52.0}, "PBEsol": {"100 T nm": 2.3, "1000 T nm": 51.0}, "LAK": {"100 T nm": 2.4, "1000 T nm": 52.0}, "HSE06": {"100 T nm": 2.3, "1000 T nm": 51.0}, "r²SCAN with spin–orbit coupling": {"100 T nm": 2.4, "1000 T nm": 55.0}}, "longitudinal_mean": {"r²SCAN": {"100 T nm": 1.6, "1000 T nm": 31.0}, "PBEsol": {"100 T nm": 1.6, "1000 T nm": 30.0}, "LAK": {"100 T nm": 1.5, "1000 T nm": 31.0}, "HSE06": {"100 T nm": 1.6, "1000 T nm": 31.0}, "r²SCAN with spin–orbit coupling": {"100 T nm": 1.2, "1000 T nm": 24.0}}, "in_r²SCAN_at_100_T_nm": {"field along x": {"current along x": 2.9, "current along y": 2.2, "current along z": 1.7}, "field along y": {"current along x": 3.1, "current along y": 1.1, "current along z": 0.9}, "field along z": {"current along x": 4.5, "current along y": 1.8, "current along z": 0.81}}}, "Fermi_surface": {"r²SCAN": {"rho_lambda_1e-16_ohm_m2": {"along a": 30.8, "along b": 12.5, "along c": 10.6, "mean": 14.5}, "mean_speed_1e5_m_s": 6.76, "ballistic_conductance_1e15_S_m2": {"(001)": 0.61, "(100)": 0.332, "(010)": 0.527, "(110)": 0.473, "(101)": 0.438, "(011)": 0.589, "(111)": 0.527}}, "PBEsol": {"rho_lambda_1e-16_ohm_m2": {"along a": 32.0, "along b": 12.4, "along c": 10.4, "mean": 14.5}, "mean_speed_1e5_m_s": 6.23, "ballistic_conductance_1e15_S_m2": {"(001)": 0.616, "(100)": 0.324, "(010)": 0.531, "(110)": 0.474, "(101)": 0.437, "(011)": 0.593, "(111)": 0.528}}, "LAK": {"rho_lambda_1e-16_ohm_m2": {"along a": 29.5, "along b": 12.8, "along c": 10.9, "mean": 14.7}, "mean_speed_1e5_m_s": 6.93, "ballistic_conductance_1e15_S_m2": {"(001)": 0.598, "(100)": 0.337, "(010)": 0.516, "(110)": 0.469, "(101)": 0.436, "(011)": 0.579, "(111)": 0.52}}, "HSE06": {"rho_lambda_1e-16_ohm_m2": {"along a": 28.8, "along b": 12.5, "along c": 10.7, "mean": 14.4}, "mean_speed_1e5_m_s": 8.25, "ballistic_conductance_1e15_S_m2": {"(001)": 0.61, "(100)": 0.347, "(010)": 0.528, "(110)": 0.48, "(101)": 0.442, "(011)": 0.591, "(111)": 0.531}}, "r²SCAN with spin–orbit coupling": {"rho_lambda_1e-16_ohm_m2": {"along a": 33.0, "along b": 13.0, "along c": 10.9, "mean": 15.1}, "mean_speed_1e5_m_s": 6.38, "ballistic_conductance_1e15_S_m2": {"(001)": 0.587, "(100)": 0.31, "(010)": 0.509, "(110)": 0.455, "(101)": 0.423, "(011)": 0.568, "(111)": 0.507}}}, "at_0_K": {"Hall_coefficient_1e-10_m3_C": {"r²SCAN": {"equal_mean_free_paths": {"field along a": 1.34, "field along b": -2.84, "field along c": 4.63, "mean": 1.05}, "equal_relaxation_times": {"field along a": 0.096, "field along b": -1.85, "field along c": 3.09, "mean": 0.444}}}, "largest_change_of_a_component_with_finer_meshes_and_sheets_in_r²SCAN": {"equal_mean_free_paths": {"1e-10_m3_C": 0.009, "percent_of_the_largest_component": 0.2}, "equal_relaxation_times": {"1e-10_m3_C": 0.014, "percent_of_the_largest_component": 0.5}}}, "copper_calculated_likewise": {"Hall_coefficient_at_295_K_1e-10_m3_C": {"with_the_phonons'_scattering": {"r²SCAN": -0.399, "PBEsol": -0.389, "RPBE": -0.477}, "equal_mean_free_paths": {"r²SCAN": -0.357, "PBEsol": -0.358, "LAK": -0.35, "HSE06": -0.375}, "equal_relaxation_times": {"r²SCAN": -0.452, "PBEsol": -0.453, "LAK": -0.444, "HSE06": -0.472}}, "transverse_magnetoresistance_at_100_T_nm_percent": {"r²SCAN": 0.027, "PBEsol": 0.027, "LAK": 0.027, "HSE06": 0.028}}, "structure_in_r²SCAN": {"conventional_cell": {"lengths_A": [5.8166, 4.2297, 8.4719], "angles_deg": [90.0, 90.0, 90.0]}, "primitive_vectors_A": [[5.8166, 0.0, 0.0], [0.0, 4.2297, 0.0], [0.0, 0.0, 8.4719]], "fractional_sites": [["Pd", 0.0799, 0.25, 0.2326], ["Pd", 0.4201, 0.75, 0.7326], ["Pd", 0.9201, 0.75, 0.7674], ["Pd", 0.5799, 0.25, 0.2674], ["Pd", 0.1489, 0.25, 0.5735], ["Pd", 0.3511, 0.75, 0.0735], ["Pd", 0.8511, 0.75, 0.4265], ["Pd", 0.6489, 0.25, 0.9265], ["Tl", 0.1739, 0.25, 0.8994], ["Tl", 0.3261, 0.75, 0.3994], ["Tl", 0.8261, 0.75, 0.1006], ["Tl", 0.6739, 0.25, 0.6006]]}, "notes_on_the_results": {"doubts": ["In r²SCAN its bands' parts of the mean Hall coefficient for equal paths nearly cancel, so unequal scattering could change even its sign.", "In r²SCAN its ρλ differs 2.9-fold between directions, so a polycrystal's Hall coefficient can lie far from this mean."]}, "run_times": ["r²SCAN relaxation of the crystal, with a search for lower electronic states, in our DFT code (12 atoms): 334 s on 32 vCPUs (Intel Xeon).", "r²SCAN Fermi sheets at 295 K, with their orbits in a magnetic field, in our DFT code (12 atoms): 270 s on 16 vCPUs (AMD EPYC).", "r²SCAN Fermi sheets at 0 K, with their orbits in a magnetic field, in our DFT code, 2 runs (12 atoms): 63 to 353 s each on 16 vCPUs (Intel Xeon).", "PBEsol Fermi sheets at 295 K, with their orbits in a magnetic field, in our DFT code (12 atoms): 396 s on 16 vCPUs (Intel Xeon).", "LAK Fermi sheets at 295 K, with their orbits in a magnetic field, in our DFT code (12 atoms): 288 s on 16 vCPUs (Intel Xeon).", "HSE06 Fermi sheets at 295 K, with their orbits in a magnetic field, in our DFT code (12 atoms): 597 s on 16 vCPUs (Intel Xeon).", "r²SCAN with spin–orbit coupling Fermi sheets at 295 K, with their orbits in a magnetic field, in our DFT code, in which at least one calculation stopped for want of memory: 638 s on 16 vCPUs (AMD EPYC).", "r²SCAN with spin–orbit coupling Fermi sheets at 295 K, with their orbits in a magnetic field, in our DFT code (12 atoms): 267 s on 16 vCPUs (AMD EPYC).", "r²SCAN with spin–orbit coupling Fermi sheets at 295 K, for the sum over their triangles, in our DFT code (12 atoms): 204 s on 16 vCPUs (AMD EPYC)."]}